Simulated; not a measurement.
{"formula": "ScCmO4", "space_group": "P4/mmm", "property": "relaxed structure and formation energy", "method": {"name": "r²SCAN", "program": "dft", "known_error": "On compounds of Pa to Cm in our tests, with or without rVV10, it missed over 50 measured formation enthalpies by 0.07 to 0.08 eV per atom and 147 volumes by 2.2% on average."}, "notes": ["DFT took every step of the relaxation. No distortion of lower symmetry was looked for, except any that an order of spins or orbitals brings, so the crystal may be unstable against one.", "The values with spin–orbit coupling rest on a further run, with no atom moved and the spins started along c. All the others leave it out. With Pa to Cm we haven't tested the coupling's effect on the formation energy against measurement, and it can differ much between functionals and between programs.", "The hull is built from a list of measured and predicted phases of these elements, in the same method. Most of those were relaxed by a learned potential and then loosely by DFT, which in a few left the potential's cell as it was.", "In our tests the cohesive energies of 22 transition metals missed by 0.4 eV per atom on average, and a compound carries its elements' errors in proportion.", "In our tests the cohesive energies of Th to Cm missed by up to 1 eV per atom.", "The density takes Cm's mass number as 247.", "The states at the Fermi level are averaged over about 0.1 eV.", "Nearly all the compounds of Cm from which the hull is built are copies of like elements' compounds, so a missing competing phase is likelier than usual.", "A partly filled 5f shell has several states in r²SCAN, and a calculation can end in one that is up to 0.1 eV per atom above the lowest, with another gap and another ranking of the magnetic orders.", "The moments on curium are the spins alone, without the orbital moment, which opposes the spin and is usually as large or larger. The real moments on curium, and their order, may be quite different, or they may vanish.", "Curium has no stable isotope, so this crystal is radioactive.", "r²SCAN can choose the wrong magnetic order in a metal."], "caution": "Some of these results are doubtful; see the notes after them.", "structure": {"cell": {"a": 3.683, "c": 5.168}, "sites": [["Sc", "1a", 0, 0, 0], ["Cm", "1d", 0.5, 0.5, 0.5], ["O", "4i", 0, 0.5, 0.2439]], "relaxed_in": "r²SCAN", "before_relaxation": {"source": "a guess, made by putting other elements into a structure that a learned potential had relaxed, and scaling its cell", "space_group": "P4/mmm", "cell": {"a": 3.698, "c": 5.183}, "sites": [["Sc", "1a", 0, 0, 0], ["Cm", "1d", 0.5, 0.5, 0.5], ["O", "4i", 0, 0.5, 0.2495]]}}, "values": {"formation_energy_eV_per_atom": -2.96, "energy_above_hull_meV_per_atom": 163, "cohesive_energy_eV_per_atom": 6.16, "band_gap_eV": 0.0, "states_at_fermi_level_per_eV_per_atom": 0.31, "unenhanced_sommerfeld_coefficient_mJ_per_K2_per_mol_of_atoms": 0.74, "density_g_per_cm3": 8.43, "volume_Å3_per_atom": 11.68, "magnetic_order": "ferromagnetic", "kind_of_order_is_decided_in_this_method": true, "net_moment_μB_per_formula_unit": 5.0, "formation_energy_with_spin_orbit_eV_per_atom": -3.007, "band_gap_with_spin_orbit_eV": 0.0, "states_at_fermi_level_with_spin_orbit_per_eV_per_atom": 0.33, "dimensions_of_bonding": 3, "is_polar": false, "nearest_neighbours_Å": {"Sc–O": 2.23, "Cm–O": 2.27}, "neighbours": {"Sc": "8 O at 2.23 Å [ScO₈ cube]", "Cm": "8 O at 2.27 Å [CmO₈ cube]", "O": "2 Sc at 2.23 Å and 2 Cm at 2.27 Å"}, "shortest_distances_of_other_pairs_Å": {"Sc–Cm": 3.67, "Sc–Sc": 3.68, "Cm–Cm": 3.68}, "lowest_mixture_of_other_formulas": [{"formula": "CmO2", "space_group": "Fm-3m", "share_of_atoms": 0.5, "formation_energy_eV_per_atom": -3.026}, {"formula": "Sc2O3", "space_group": "Ia-3", "share_of_atoms": 0.417, "formation_energy_eV_per_atom": -3.857, "structure_is_from": "the Materials Project"}, {"formula": "O2", "space_group": "C2/m", "share_of_atoms": 0.083, "formation_energy_eV_per_atom": -0.028, "structure_is_from": "the Materials Project"}], "energy_above_that_mixture_meV_per_atom": 163}, "notes_on_the_results": {"notes": ["Through its 8 O, Sc shares edges with 4 Sc and 8 Cm. Through its 8 O, Cm shares edges with 8 Sc and 4 Cm.", "The formation energy is relative to hcp Sc (ferromagnetic in r²SCAN, unlike the real metal; the moments lower that metal by about 40 meV per Sc atom), antiferromagnetic distorted double hcp Cm and O₂ molecules.", "Another structure of this formula, one built by analogy with a form of ScPuO₄, in space group R-3m, lies 33 meV per atom above the crystal.", "r²SCAN puts the filled 5f levels of curium too high and the empty ones too low, which can close a gap, and then makes its magnetic order unreliable. Such salts are usually insulators, so the real crystal may well have a gap."]}, "run_times": {"relaxation_and_ground_state": ["r²SCAN single point, 13 runs (spin-polarised): from 15 s (6 atoms, 108 k-points) to 77 s (6 atoms, 1,568 k-points) on 4 vCPUs (Intel Xeon), summing to 7.0 min.", "r²SCAN single point, 2 runs (spin-polarised): 18 s (12 atoms, 600 k-points) and 68 s (24 atoms, 392 k-points) on 16 vCPUs (Intel Xeon).", "r²SCAN relaxation (6 atoms, 490 k-points, spin-polarised, 6 steps): 2.1 min on 4 vCPUs (Intel Xeon).", "r²SCAN relaxation, 4 runs (spin-polarised): from 37 s (12 atoms, 600 k-points, 4 steps) to 98 s (24 atoms, 144 k-points, 5 steps) on 16 vCPUs (Intel Xeon), summing to 3.6 min.", "r²SCAN single point with band energies (6 atoms, 1,568 k-points, bands at 288 k-points, spin-polarised): 20 s on 16 vCPUs (Intel Xeon).", "r²SCAN single point with band energies (6 atoms, 1,568 k-points, bands at 13 k-points, spin-polarised): 79 s on 4 vCPUs (Intel Xeon).", "r²SCAN single point with density of states (6 atoms, 256 k-points, 2,048-point k-mesh for the density of states, spin-polarised): 33 s on 4 vCPUs (Intel Xeon).", "r²SCAN+SOC single point with density of states (6 atoms, 256 k-points, 2,048-point k-mesh for the density of states): 38 s on 16 vCPUs (Intel Xeon).", "Together these used 2.3 vCPU-hours."]}}